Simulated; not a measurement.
{"formula": "C12H19CuN5O2S", "space_group": "P-1", "property": "Bader charges", "method": {"name": "r²SCAN+rVV10, with Bader's analysis of the density", "program": "our DFT code", "known_error": "In our tests on over 100 crystals, our DFT code's and VASP's mean charges of an element differed by 0.01 e in the median, and by about 0.3 e at most, in perchlorates, where our DFT code's match a calculation with all the electrons."}, "notes": ["Sites are numbered by element in the order of the structure's list, and are given only where an element's atoms differ by 0.05 e or more.", "A Bader charge is not an oxidation state: in a salt it's usually smaller, and in an alloy it also counts how the atoms share the space.", "Our own script averages the atoms' charges, and gives any maximum of the density on a bond between two like atoms of a non-metal or metalloid to those atoms.", "The remaining notes are on the crystal's structure and ground state.", "Without a U, the gap in r²SCAN+rVV10 of a compound with moments on an open d shell can be several times too narrow.", "r²SCAN+rVV10 can choose the wrong magnetic order, or give one to a crystal that really has none."], "caution": "The crystal's structure or ground state is in some doubt; see the notes after the results.", "structure": {"cell": {"a": 6.876, "b": 7.671, "c": 13.962, "alpha": 88.83, "beta": 97.04, "gamma": 100.88}, "sites": [["Cu", "2i", 0.102, 0.3895, 0.3088], ["C", "2i", 0.0048, 0.6637, 0.1654], ["C", "2i", 0.1586, 0.6447, 0.8598], ["C", "2i", 0.1912, 0.8237, 0.8158], ["C", "2i", 0.2188, 0.7513, 0.2018], ["C", "2i", 0.2302, 0.4456, 0.5044], ["C", "2i", 0.2605, 0.7853, 0.3102], ["C", "2i", 0.2528, 0.2259, 0.1348], ["C", "2i", 0.2684, 0.6188, 0.458], ["C", "2i", 0.2743, 0.4156, 0.6096], ["C", "2i", 0.2717, 0.6208, 0.9556], ["C", "2i", 0.3161, 0.9813, 0.8667], ["C", "2i", 0.3587, 0.7818, 0.5153], ["O", "2i", 0.1049, 0.1533, 0.4709], ["O", "2i", 0.1157, 0.9796, 0.68], ["N", "2i", 0.0358, 0.5232, 0.8093], ["N", "2i", 0.0987, 0.8254, 0.7296], ["N", "2i", 0.1496, 0.3163, 0.4435], ["N", "2i", 0.165, 0.1867, 0.0584], ["N", "2i", 0.224, 0.6218, 0.365], ["H", "2i", 0.0318, 0.9418, 0.6145], ["H", "2i", 0.0253, 0.3156, 0.9122], ["H", "2i", 0.0982, 0.2711, 0.8004], ["H", "2i", 0.1665, 0.8757, 0.3307], ["H", "2i", 0.2043, 0.5003, 0.6514], ["H", "2i", 0.2496, 0.8798, 0.166], ["H", "2i", 0.2636, 0.7297, 1.0032], ["H", "2i", 0.2172, 0.4945, 0.9891], ["H", "2i", 0.2191, 0.2774, 0.6265], ["H", "2i", 0.2758, 0.8881, 0.4953], ["H", "2i", 0.2353, 0.0282, 0.9211], ["H", "2i", 0.3214, 0.6706, 0.1798], ["H", "2i", 0.3619, 0.7591, 0.5926], ["H", "2i", 0.3538, 0.0878, 0.8157], ["H", "2i", 0.4158, 0.8536, 0.3283], ["H", "2i", 0.4296, 0.6286, 0.9477], ["H", "2i", 0.4343, 0.4476, 0.6336], ["H", "2i", 0.4535, 0.9482, 0.9039], ["H", "2i", 0.5126, 0.8284, 0.4999], ["S", "2i", 0.374, 0.282, 0.2418]], "relaxed_in": "r²SCAN+rVV10", "starting_structure": "a measured one from the Crystallography Open Database"}, "values": {"mean_charges_e": {"Cu": 1.03, "C": 0.31, "O": -0.69, "N": -1.02, "H": 0.09, "S": 0.12}, "charges_of_unlike_sites_e": {"C1": 0.34, "C2": 0.73, "C3": 0.64, "C4": 0.02, "C5": 0.55, "C6": 0.35, "C7": 0.52, "C8": 0.68, "C9": -0.04, "C10": -0.05, "C11": -0.03, "C12": -0.05, "O1": -0.63, "O2": -0.75, "N1": -1.28, "N2": -0.66, "N3": -0.56, "N4": -1.34, "N5": -1.28, "H1": 0.64, "H2": 0.08, "H3": 0.04, "H4": 0.06, "H5": 0.04, "H6": 0.04, "H7": 0.05, "H8": 0.07, "H9": 0.08, "H10": 0.08, "H11": 0.11, "H12": 0.02, "H13": 0.05, "H14": 0.05, "H15": 0.04, "H16": 0.07, "H17": 0.05, "H18": 0.05, "H19": 0.07}, "mean_basin_volumes_Å3": {"Cu": 10.2, "C": 8.7, "O": 15.0, "N": 13.3, "H": 5.9, "S": 28.3}}, "ground_state": {"method": "r²SCAN+rVV10", "program": "our DFT code", "energy_above_hull_meV_per_atom": 261, "magnetic_order": "antiferromagnetic", "kind_of_order_is_decided_in_this_method": false}, "notes_on_the_results": {"notes": ["The remaining notes are on the crystal's structure and ground state.", "Its volume ends 8% smaller than in the measured structure from which it began. The calculation leaves out thermal and zero-point expansion.", "The magnetic order is undecided, since the lowest states are too close to rank with confidence.", "The gap depends on the order: in r²SCAN+rVV10 and on the same k-points, another state, with a net moment of 1.0 μB per formula unit, has a gap that is 0.06 eV narrower."]}, "run_times": {"this_property": ["Our DFT code, r²SCAN+rVV10 single point with Bader charges (80 atoms, 60 k-points, spin-polarised): 5.7 min on 16 vCPUs (Intel Xeon)."]}}